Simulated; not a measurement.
{"formula": "BaIrInGe", "space_group": "P4/nmm", "property": "optical response and colour of a metal", "method": {"name": "r²SCAN", "program": "dft", "known_error": "In our tests on 21 metals, its reflectance near 633 nm missed the measured one by 4 percentage points in the median, but by 19 to 28 in copper, TiN and AuAl₂, and in an earlier test by 38 in VN."}, "notes": ["The spectrum is that of independent particles, without local fields or spin–orbit coupling. The free electrons' damping isn't calculated, but taken as 0.1 eV. The transitions between bands are smeared by 0.1 eV, and their lifetimes, which would smooth peaks and dips, are left out.", "A reflectance is a flat surface's at normal incidence, and the colour is that of its mirror reflection in daylight. They and ε are means over polarisations. The film is free-standing and has that mean ε, and the sunlight is AM1.5G. The sphere is far smaller than the wavelength, and a value for a range is a mean over photon energy. The dip is the lowest clear local minimum from 390 to 750 nm, and its place is only rough.", "The lowest plasmon is taken as the first energy at which ε₁ rises through zero with an ε₂ under 2, or under 5 if that zero is sharp. The strongest peak of energy loss can lie far higher. Over 8 eV ε₁ often grazes zero, so the plasmon can be many eV wide, and another zero could have counted. Its energy hasn't been tested against measurement."], "values": {"unscreened_plasma_energy_of_free_electrons_eV": 4.68, "least_unscreened_plasma_energy_over_polarisations_eV": 1.22, "polarisation_of_plasmon_and_onset": "across c", "lowest_plasmon_eV": 10.41, "interband_onset_eV": null, "reflectance_percent": {"450 nm": 35, "550 nm": 51, "633 nm": 52, "650 nm": 53}, "permittivity_at_633_nm": {"ε1": -4.3, "ε2": 12}, "dip_in_reflectance": {"wavelength_nm": 420, "reflectance_percent": 34}, "interband_ε2": {"0.5 eV": 26, "0.75 eV": 29, "1 eV": 23, "1.25 eV": 18, "1.5 eV": 17, "2 eV": 11, "3 eV": 7.7, "5 eV": 6.3}, "plasmonic_quality_−ε1/ε2_at_633_nm": 0.37, "colour_CIELAB": {"L*": 76, "a*": -1, "b*": 15, "C*": 15}, "sunlight_absorbed_by_an_opaque_piece_percent": 43, "daylight_through_a_10_nm_film_percent": 42, "width_of_hyperbolic_range_eV": 0.23, "absorption_of_a_small_sphere_in_water_um2_per_um3": {"400 to 700 nm": 25, "700 to 1350 nm": 6.8}, "mean_interband_ε2_from_800_to_2500_nm": 23}, "structure": {"origin_choice": 2, "cell": {"a": 4.207, "c": 12.371}, "sites": [["Ba", "2c", 0.25, 0.25, 0.2352], ["Ir", "2a", 0.75, 0.25, 0], ["In", "2b", 0.75, 0.25, 0.5], ["Ge", "2c", 0.25, 0.25, 0.8961]], "relaxed_in": "r²SCAN", "starting_structure": "a calculated one from the Alexandria database"}, "ground_state": {"method": "r²SCAN", "program": "dft", "energy_above_hull_meV_per_atom": 98, "magnetic_order": "none"}, "notes_on_the_results": {"notes": ["The free electrons' plasma energy is 4.68 eV (5.7 across c and 1.2 along c). The plasmon is given for light polarised across c, where the crystal conducts best. That polarisation's ε₁ first rises through zero at 2.95 eV, but with an ε₂ of 8.7 that is too damped to count as a plasmon. The lowest zero that is sharp, or has little loss, is the plasmon at 10.41 eV.", "Up to 8 eV, the mean ε₂ of the transitions between bands has a local peak of 9.1 at 3.1 eV. For light polarised across c, the ε₂ of the transitions between bands is already over 1 at 0.3 eV, the lowest energy that is looked at, so no onset is given. A clear window, in which it stays under 1 just above the plasmon, is looked for only where the plasmon lies under 5 eV.", "At 633 nm, by axis, ε is −5.9 + 14i across c and −1.2 + 6.7i along c. Depending on the polarisation, it reflects 58% across c and 40% along c, a contrast of 18 points.", "Between 0.5 and 5 eV, a small sphere of it in water absorbs with its most prominent peak at 2.43 eV, where its cross-section for each volume is 31 μm² per μm³ and ε is −3.6 + 8.1i for the polarisation that absorbs most. By 5 eV that cross-section has risen further, to 73. The sphere's plasmon needs ε₁ near −3.5 and a small ε₂.", "From 0.3 eV, the lowest energy that is looked at, to 0.53 eV the crystal is hyperbolic: ε₁ is negative for one polarisation and positive for another, and in both larger in size than ε₂. The loss matters least at 0.36 eV, where ε is −215 + 93i across c and 27 + 21i along c. Its upper end is set by the positive ε₁, and just beyond it ε is 25 + 25i along c."]}, "run_times": {"this_property": ["r²SCAN single point with independent-particle optics (8 atoms, 300 k-points, 75-point k-mesh for the optics, 137 bands, k·p interpolation between the k-points): 1.9 min on 4 vCPUs (Intel Xeon)."]}}